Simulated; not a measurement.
{"title": "Selective deposition: a molecule's loss from a full layer of BuPO₃H₂ [butylphosphonic acid] on amorphous SiO₂ with 4.1 OH per nm², by heat", "notation": "A star marks what is bound to the surface. Where an atom or a bond is called the face's, it may be the layer's.", "scope": "Only a few sorts of loss were searched, and “the by-product” is whatever leaves the layer. The molecule's going back as it came isn't among them. A step that takes a proton of the face's was tried only for a molecule with one nearby. No other isomer of what leaves was searched.", "series": [{"series": "Selective deposition: a molecule's loss from a layer of BuPO₃H₂ [butylphosphonic acid] on each surface, by heat", "what_changes": "the surface"}, {"series": "Selective deposition: a molecule's loss from a layer of each inhibitor on amorphous SiO₂ with 4.1 OH per nm², by heat", "what_changes": "the inhibitor"}], "method": {"slab": "The slab was cut from a glass that the learned potential PET-MAD-S 1.6 quenched from the melt, and that r²SCAN+rVV10 relaxed to zero stress. Its lower part is held, and the cut bonds there are capped with H or OH. That potential chose which silanols to condense, and annealed the top, and r²SCAN+rVV10 then chose among several forms. It carries a layer of PC₄H₁₀O₃ from BuPO₃H₂, held by O–Si bonds, in place of some of the face's OH (BuPO₃H₂ + OH* → PC₄H₁₀O₃* + H₂O), with 5 in the cell, or 3.4 per nm². Learned potentials proposed that packing, and it's full by our own criterion. For each sort of loss up to three molecules were tried, from the half that the potential finds better held (or the nearest pairs, for a disulfide), and the easiest is given. A weaker one may go sooner, and the last ones later. For this record DFT relaxed all but the 34 held atoms of the slab's 181 (Si₂₉P₅C₂₀H₅₇O₇₀), in a periodic cell of 12.05 by 12.04 Å at 91° (1.45 nm²) that is 32.5 Å high.", "dft": "Plane-wave PAW DFT, with a cutoff of 540 eV (around which the plane waves fade out), the Γ point alone, Gaussian smearing of 0.01 eV and a dipole correction. Each gas is one molecule in a box, at the same cutoff. Structures were converged on r²SCAN+rVV10's own forces, to 0.03 eV/Å unless a doubt says otherwise, by our optimiser, in which a learned potential only chooses the next point. Each energy is then a single point with a search for lower electronic states, magnetic ones included. The values in HSE06-D3(BJ), optB88-vdW, rev-vdW-DF2 and ωB97M-V are such single points on r²SCAN+rVV10's structures, and not those methods' own minima or saddles.", "search_for_reactions": "The sorts of reaction were chosen by rule, from the molecule's groups and the face's sites. Each was searched with the potential PET-MAD (PET-MAD-S 1.6, learned from r²SCAN without spin), with D3(BJ) added, from many conformers at a few sites of each kind, by climbing from half-made bonds and by driving them. DFT followed the likeliest paths of the likeliest sorts, going by their tops and by how firmly their products are held. A product is its own path's, and a lower one may lie at another site. A saddle has a negative curvature in DFT, and was followed down on both sides. No barrier was searched for between the layer and a path's own start. A lower path, or another reaction altogether, may exist.", "warnings": "The optimiser's points go through the program's interface for dynamics, which can warn of a trajectory's energy whenever the search jumps to an unrelated structure. A real change of electronic state at a given structure shows against its single point, and is then listed as a doubt.", "states": "All of these are r²SCAN+rVV10's, unless a key names another method. An atom's number is its place in the cell, and a bonded neighbour is any atom within about 1.3 times the sum of the covalent radii, which at a saddle can be a mere contact. Energies count from the surface before the step, with any arriving gas far away. An imaginary wavenumber is from DFT's curvature along a direction that the optimiser's model gave, so its size is a lower limit. A slab's gap and edges are those of the whole thin slab at its k-points, surface states and underside included, so they aren't the material's own. Where a molecule has no bound empty level, its LUMO is a state of its box. The dipole is the whole cell's, and is positive where its positive end is on top. Lists of vibrations hold the other atoms still, and so can give a smaller imaginary one. Positions are those of the molecule and the atoms that hold it, with the vacuum along +z."}, "known_errors": ["This method's transition states missed our check against measurements: r²SCAN+rVV10 put 18 of 19, mostly of small molecules on silicon and metals, lower against the gas than experiments do, and was off by 0.38 eV on average (76% of their mean size, or 3.7 decades in a rate at 250 °C), and rev-vdW-DF2 by 0.30 eV (59%). A second check judged r²SCAN+rVV10's mean errors by pass marks that we fixed beforehand. Its measurements are mostly of small molecules, and its desorptions mostly of weakly bound ones, near 200 K. The 55 free-energy barriers to desorption from metals were 22% off, mostly too high, which passes, but is no better than guessing one value for all (rev-vdW-DF2 was 30% off, mostly too low, and misses). Without Au and Ag r²SCAN+rVV10's error is 32%, which would miss. The 31 on bare oxides and graphite were 18% off, which passes (rev-vdW-DF2 was 29% off, and misses). The 20 prefactors of desorption were 1.5 decades off, mostly too high, which only just passes, but is no better than guessing one value for all. The 16 free-energy barriers to a first reaction on metals were 26% off, mostly too low, which misses (rev-vdW-DF2 was 26% off, mostly too low, and misses). The 14 free-energy barriers to a layer's decomposition on metals were 51% off, mostly too high, which misses, and is no better than guessing one value for all (rev-vdW-DF2 was 50% off, and misses). The worst was four times too high, in a perfect layer that left its fragments no free site, and 3 more layers gave no value. The 10 chances that a precursor reacts at a collision were 4.2 decades off, too high in 8, which misses, and is no better than guessing one value for all (rev-vdW-DF2 was 4.0 decades off, too high in 8, and misses). About half of those references are our estimates from the dose that saturates a face, whereas the calculation is for its best site. The 12 chances that H₂ or CH₄ reacts at a collision with a metal were 1.6 decades off, too high in 12, which passes (rev-vdW-DF2 was 1.0 decades off, too high in 10, and passes). The 43 full layers' densities were 27% off, which misses. On metals the outcome was right for 42 of 43 molecules that react on heating, and 18 of 27 that leave whole, which misses. Another 5 of its slowest cases hadn't ended. No rate was checked for a precursor of Mo, Ru or Hf, on a native oxide, or for any precursor on a layer.", "Outside the rates, energies are electronic ones, extrapolated to no smearing, with no zero-point, thermal or entropy terms and no spin–orbit coupling. They hold for this slab and coverage, and the slab's size wasn't varied for this case.", "The layer is one small, perfect patch, and its neighbours' rearranging adds noise to every energy. A molecule beside a gap, a step or an earlier loss may go much sooner. One that has made further bonds to the face or to its neighbours, which this layer leaves out, may go much later.", "These are calculated steps on ideal slabs, and no forecast of whether or where a film grows, even where the methods agree. A rule that we built on such steps called 22 of 50 published cases of selective deposition rightly (44%), where always saying “no selectivity” gets 25.", "The SiO₂ slab isn't in its lowest form. The values here count from the slab as it was prepared, unless they say otherwise."], "doubts": ["This is one patch of 1.5 nm² of one glass, whose sites differ from each other and from other patches'. It has strained small rings, and hollows about 5 Å deep.", "Some of these results are doubtful; see the notes after them."], "reactions": [{"sort": "leaving with a proton of the face's", "equation": "C₄H₁₀O₃P* + H* → BuPO₃H₂", "reacting_bonds": {"where_the_path's_search_began": "with the proton of an OH bonded to one Si, for the third molecule that was tried", "bonds_to_form": ["H91–O151", "O90–Si79"], "bonds_to_break": ["O90–H91", "O151–Si79"]}, "outcome": "One saddle was found on the path.", "doubts": ["Some of these results are doubtful; see the notes after them."], "values": [{"quantity": "energy of the highest saddle, from the surface before it", "eV": {"HSE06-D3(BJ)": 2.26, "optB88-vdW": 2.03, "rev-vdW-DF2": 2.06, "ωB97M-V": 2.33}}, {"quantity": "energy of the path's end, from the surface before it", "eV": {"HSE06-D3(BJ)": 0.89, "optB88-vdW": 0.82, "rev-vdW-DF2": 0.87, "ωB97M-V": 0.95}}, {"quantity": "reaction energy with the by-product in the gas, from the surface before it"}], "states": [{"state": "the path's start", "is": "a minimum", "energy_eV": 0.11, "lengths_Å": {"H91–O151": 2.75, "O90–Si79": 3.16, "O90–H91": 1.01, "O151–Si79": 1.62}}, {"state": "the saddle", "is": "a saddle", "lengths_Å": {"H91–O151": 1.01, "O90–Si79": 2.12, "O90–H91": 1.64, "O151–Si79": 1.74}, "angles_deg": {"O90–H91–O151": 125, "Si79–O151–H91": 94, "H91–O90–Si79": 66, "O151–Si79–O90": 75}, "imaginary_wavenumber_per_cm": 209, "bonded_neighbours_Å": {"Si79": "O68 1.65, O70 1.66, O80 1.69, O151 1.74, O90 2.12, Si72 2.56", "O90": "Si72 1.58, Si79 2.12", "H91": "O151 1.01", "O151": "H91 1.01, Si79 1.74, P150 1.83"}, "bader_charges_e": {"Si79": 3.32, "O90": -1.59, "H91": 0.67, "O151": -1.49}, "gap_eV": {"r²SCAN+rVV10": 5.05, "HSE06-D3(BJ)": 6.1}, "dipole_e_Å": -0.46, "other_bonds_since_the_reactants": "O99–H109 formed, and H109–O152 parted"}, {"state": "the path's end", "is": "a minimum", "lengths_Å": {"H91–O151": 0.97, "O90–Si79": 1.81, "O90–H91": 5.04, "O151–Si79": 4.17}, "bonded_neighbours_Å": {"Si79": "O68 1.67, O153 1.70, O70 1.75, O80 1.77, O90 1.81, Si72 2.48", "O90": "Si72 1.60, Si79 1.81", "H91": "O151 0.97", "O151": "H91 0.97, P150 1.59"}, "bader_charges_e": {"Si79": 3.34, "O90": -1.64, "H91": 0.63, "O151": -1.41}, "gap_eV": {"r²SCAN+rVV10": 5.34, "HSE06-D3(BJ)": 6.41}, "dipole_e_Å": -0.16, "other_bonds_since_the_reactants": "Si79–O153 and O99–H109 formed, and H109–O152 parted"}, {"state": "the surface after the step", "is": "a minimum", "lengths_Å": {"O90–Si79": 1.67}, "bonded_neighbours_Å": {"Si79": "O68 1.63, O80 1.64, O90 1.67, O70 1.67, Si72 2.36", "O90": "Si72 1.65, Si79 1.67"}, "bader_charges_e": {"Si79": 3.31, "O90": -1.65}, "gap_eV": {"r²SCAN+rVV10": 4.32, "HSE06-D3(BJ)": 5.37}, "band_edges_from_the_vacuum_eV": {"r²SCAN+rVV10": {"highest_filled": -6.83, "lowest_empty": -2.5}, "HSE06-D3(BJ)": {"highest_filled": -7.61, "lowest_empty": -2.24}}, "dipole_e_Å": -0.86, "other_bonds_since_the_reactants": "Si72–Si79 formed"}, {"state": "the leaving gas", "is": "a molecule of PC₄H₁₁O₃", "lengths_Å": {"H91–O151": 0.96}, "bonded_neighbours_Å": {"H91": "O151 0.96", "O151": "H91 0.96, P150 1.60"}, "bader_charges_e": {"H91": 0.61, "O151": -1.4}, "homo_lumo_gap_eV": {"r²SCAN+rVV10": 6.81, "HSE06-D3(BJ)": 7.37}}], "vibrations_at_its_top": {"method": "r²SCAN+rVV10, harmonic, with imaginary wavenumbers written as negative", "moving_atoms": "C4H12O7PSi2", "zero_point_energy_less_the_reactants_eV": -0.03, "wavenumbers_per_cm": [3108, 3106, 3089, 3060, 3038, 3034, 3019, 3014, 3001, 2998, 2965, 1977, 1494, 1489, 1479, 1467, 1428, 1398, 1378, 1335, 1324, 1304, 1301, 1277, 1269, 1230, 1216, 1181, 1107, 1100, 1081, 1069, 1065, 1057, 1052, 1012, 905, 905, 897, 891, 878, 842, 779, 776, 762, 710, 703, 662, 643, 628, 576, 512, 477, 460, 421, 419, 384, 381, 335, 301, 293, 286, 280, 267, 265, 237, 224, 182, 156, 141, 131, 125, 79, 70, 59, 58, 30, -199]}, "positions_Å": {"the saddle": "O68 11.67 6.10 13.24; O70 9.54 7.04 14.82; Si72 8.62 5.69 14.41; Si79 11.06 6.38 14.75; O80 12.00 7.67 15.30; O90 9.83 4.68 14.51; H91 11.03 4.49 15.60; O99 11.63 1.52 18.17; H109 11.90 2.55 18.08; C146 11.48 9.69 20.33; C147 12.38 8.77 19.53; C148 11.60 7.64 18.87; C149 12.50 6.56 18.26; P150 11.57 5.12 17.73; O151 11.67 5.22 15.90; O152 12.35 3.85 17.93; O153 10.13 5.22 17.96; H154 10.71 10.13 19.70; H155 10.97 9.15 21.14; H156 12.04 10.51 20.78; H157 13.14 8.34 20.19; H158 12.91 9.35 18.77; H159 10.93 7.17 19.60; H160 10.94 8.05 18.09; H161 13.08 6.93 17.42; H162 13.21 6.18 19.00", "the surface after the step": "O68 11.59 6.32 13.10; O70 9.47 7.66 14.44; Si72 8.60 6.22 14.54; Si79 10.90 6.79 14.50; O80 12.02 7.65 15.32; O90 10.01 5.46 14.97"}, "notes_on_the_results": {"doubts": ["By the path's end, O99–H109 formed, and H109–O152 parted too. The energies include that."]}}, {"sort": "loss of its tail with a proton of the face's", "equation": "C₄H₁₀O₃P* + H* → C₄H₁₀ + HO₃P*", "reacting_bonds": {"where_the_path's_search_began": "with the proton of an OH bonded to one Si, for the third molecule that was tried", "bonds_to_form": ["H91–C149"], "bonds_to_break": ["P150–C149", "O90–H91"], "pairs_that_the_search_drew_together": ["P150–O90"]}, "outcome": "One saddle was found on the path.", "doubts": ["Some of these results are doubtful; see the notes after them."], "values": [{"quantity": "energy of the highest saddle, from the surface before it", "eV": {"r²SCAN+rVV10": 3.32, "HSE06-D3(BJ)": 3.5, "optB88-vdW": 3.11, "rev-vdW-DF2": 3.17, "ωB97M-V": 3.47}, "agreement": "The slab's 5 methods with dispersion agree on the sign, and span 0.39 eV, or 12% of r²SCAN+rVV10's value."}, {"quantity": "reaction energy with all the products on the surface, from the surface before it"}, {"quantity": "reaction energy with the by-product in the gas, from the surface before it"}, {"quantity": "desorption energy of the by-product, which includes the surface's relaxation afterwards, with no barrier searched for"}], "states": [{"state": "the saddle", "is": "a saddle", "energy_eV": 3.32, "lengths_Å": {"H91–C149": 1.21, "P150–C149": 2.29, "O90–H91": 1.61, "P150–O90": 3.05}, "angles_deg": {"P150–C149–H91": 58, "O90–H91–C149": 152}, "imaginary_wavenumber_per_cm": 396, "bonded_neighbours_Å": {"O90": "Si72 1.55", "H91": "C149 1.21", "C149": "H161 1.09, H162 1.10, H91 1.21, C148 1.53, P150 2.29", "P150": "O153 1.46, O152 1.49, O151 1.57, C149 2.29"}, "bader_charges_e": {"O90": -1.55, "H91": 0.26, "C149": -0.32, "P150": 3.52}, "gap_eV": {"r²SCAN+rVV10": 5.14, "HSE06-D3(BJ)": 6.21}, "dipole_e_Å": 0.01, "other_bonds_since_the_reactants": "O99–H109 formed, and H109–O152 parted"}, {"state": "the path's end", "is": "a minimum", "lengths_Å": {"H91–C149": 1.09, "P150–C149": 3.92, "O90–H91": 2.98, "P150–O90": 4.26}, "bonded_neighbours_Å": {"O90": "Si72 1.58, Si74 1.82", "H91": "C149 1.09", "C149": "H161 1.09, H91 1.09, H162 1.09, C148 1.52", "P150": "O153 1.45, O152 1.47, O151 1.53"}, "bader_charges_e": {"O90": -1.65, "H91": -0.03, "C149": 0.05, "P150": 3.64}, "gap_eV": {"r²SCAN+rVV10": 3.58, "HSE06-D3(BJ)": 4.8}, "dipole_e_Å": 0.03, "other_bonds_since_the_reactants": "Si74–O90 and O99–H109 formed, and H109–O152 parted"}, {"state": "the surface after the step", "is": "a minimum", "lengths_Å": {"P150–O90": 4.18}, "bonded_neighbours_Å": {"O90": "Si72 1.58, Si74 1.82", "P150": "O153 1.45, O152 1.47, O151 1.53"}, "bader_charges_e": {"O90": -1.65, "P150": 3.64}, "gap_eV": {"r²SCAN+rVV10": 3.56, "HSE06-D3(BJ)": 4.77}, "band_edges_from_the_vacuum_eV": {"r²SCAN+rVV10": {"highest_filled": -6.31, "lowest_empty": -2.75}, "HSE06-D3(BJ)": {"highest_filled": -7.1, "lowest_empty": -2.34}}, "dipole_e_Å": 0.02, "other_bonds_since_the_reactants": "Si74–O90 and O99–H109 formed, and H109–O152 parted"}], "notes_on_the_results": {"doubts": ["By the path's end, H109–O152 parted too. The energies include that."]}}], "notes_on_the_results": {"doubts": ["The layer is crowded, in that its weakest molecule gains 0.4 eV less than a lone one in r²SCAN+rVV10. Any one molecule's loss can relieve that, so a fast loss may only thin the layer.", "At the end of the path of C₄H₁₀O₃P* + H* → BuPO₃H₂, what should leave has given a proton away, and is still bonded to the face's Si. So that state isn't the equation's products, and no energy is given for those on the surface."]}, "run_times": ["r²SCAN+rVV10 relaxation, with the learned potential PET-MAD choosing the steps, 5 runs (162 to 181 atoms): 72 to 245 s each on 16 vCPUs (AMD EPYC).", "r²SCAN+rVV10 single point, with a search for lower electronic states, 12 runs (162 to 181 atoms): 96 to 280 s each on 16 vCPUs (AMD EPYC, Intel Xeon).", "search for the step's paths with the learned potential PET-MAD and D3(BJ), 2 runs (181 atoms): 4,908 to 10,293 s each on 32 vCPUs (AMD EPYC).", "r²SCAN+rVV10 search for saddles and their ends in the DFT code, with the learned potential PET-MAD choosing the steps, 3 runs (181 atoms): 639 to 2,490 s each on 16 vCPUs (AMD EPYC).", "r²SCAN+rVV10 relaxation of a molecule in the DFT code, with the learned potential PET-MAD choosing the steps, 2 runs (14 to 19 atoms): 39 to 46 s each on 8 vCPUs (AMD EPYC, Intel Xeon).", "r²SCAN+rVV10 single point of a molecule in the DFT code, with a search for lower electronic states, 2 runs (14 to 19 atoms): 42 to 58 s each on 8 vCPUs (AMD EPYC).", "rev-vdW-DF2 single point of a molecule in the DFT code, with a search for lower electronic states, 2 runs (14 to 19 atoms): 29 to 44 s each on 8 vCPUs (Intel Xeon).", "optB88-vdW single point of a molecule in the DFT code, with a search for lower electronic states, 2 runs (14 to 19 atoms): 30 to 50 s each on 8 vCPUs (Intel Xeon).", "HSE06-D3(BJ) single point of a molecule in the DFT code, with a search for lower electronic states (19 atoms): 12 s on one H200.", "ωB97M-V single point of a molecule in the DFT code, with a search for lower electronic states (19 atoms): 16 s on one H200.", "rev-vdW-DF2 single point, with a search for lower electronic states (181 atoms): 72 s on 16 vCPUs (AMD EPYC).", "optB88-vdW single point, with a search for lower electronic states (181 atoms): 84 s on 16 vCPUs (AMD EPYC).", "HSE06-D3(BJ) single point, with a search for lower electronic states (181 atoms): 19 s on one H100.", "ωB97M-V single point, with a search for lower electronic states (181 atoms): 34 s on one H100.", "rev-vdW-DF2 single points on 3 structures in the DFT code, with a search for lower electronic states, 2 runs (181 atoms): 199 to 226 s each on 16 vCPUs (AMD EPYC).", "optB88-vdW single points on 3 structures in the DFT code, with a search for lower electronic states, 2 runs (181 atoms): 170 to 245 s each on 16 vCPUs (AMD EPYC).", "HSE06-D3(BJ) single points on 3 structures in the DFT code, with a search for lower electronic states (181 atoms): 45 s on one H200.", "ωB97M-V single points on 3 structures in the DFT code, with a search for lower electronic states, 2 runs (181 atoms): 101 to 118 s each on one H200.", "HSE06-D3(BJ) single point of a molecule in the DFT code, with a search for lower electronic states (14 atoms): 41 s on 8 vCPUs (AMD EPYC).", "ωB97M-V single point of a molecule in the DFT code, with a search for lower electronic states (14 atoms): 96 s on 8 vCPUs (AMD EPYC).", "HSE06-D3(BJ) single points on 3 structures in the DFT code, with a search for lower electronic states (181 atoms): 59 s on one H100.", "r²SCAN+rVV10 force constants by finite differences in the DFT code, 15 runs (162 to 181 atoms): 201 to 1,618 s each on 16 vCPUs (AMD EPYC, Intel Xeon).", "r²SCAN+rVV10 force constants by finite differences in the DFT code (19 atoms): 1,080 s on 8 vCPUs (AMD EPYC)."]}